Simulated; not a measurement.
{"formula": "Sr2MgAg3Al4", "space_group": "P-4m2", "property": "plasma frequency and Fermi velocity", "method": {"name": "r²SCAN", "program": "The DFT code and BoltzTraP2 26.3.1", "known_error": "In our tests on 28 metals, its plasma frequencies missed the measured ones by 13% in the median and were mostly too high, most of all in the magnets Fe and FeSn, at 1.7 and 2.6 times the measured."}, "notes": ["BoltzTraP2 interpolated the bands from 594 irreducible k-points. The sums over the Fermi surface are at 300 K, without spin–orbit coupling. The plasma frequency is Drude's, unscreened. All electrons are taken to have one mean free path λ, which isn't calculated. Correlations that make electrons heavier are left out."], "values": {"plasma_frequency_eV": 5.38, "rms_fermi_velocity_1e5_m_per_s": 6.92, "resistivity_times_mean_free_path_1e-16_ohm_m2": 12.2, "lowest_plasma_frequency_eV": 4.49, "highest_plasma_frequency_eV": 5.77, "resistivity_times_mean_free_path_along_best_axis_1e-16_ohm_m2": 10.3, "resistivity_times_mean_free_path_along_worst_axis_1e-16_ohm_m2": 19.4}, "structure": {"cell": {"a": 4.437, "c": 11.494}, "sites": [["Sr", "2g", 0, 0.5, 0.2574], ["Mg", "1a", 0, 0, 0], ["Ag", "1b", 0.5, 0.5, 0], ["Ag", "2g", 0, 0.5, 0.6272], ["Al", "1c", 0.5, 0.5, 0.5], ["Al", "1d", 0, 0, 0.5], ["Al", "2g", 0, 0.5, 0.8561]], "relaxed_in": "r²SCAN", "starting_structure": "a calculated one from the Alexandria database"}, "ground_state": {"method": "r²SCAN", "program": "dft", "energy_above_hull_meV_per_atom": 67, "magnetic_order": "none"}, "notes_on_the_results": {"notes": ["The plasma frequency is 5.77 eV in the ab plane and 4.49 along c, with a root mean square of 5.38. On their own k-mesh, these sums have 0.52 states per eV and atom at the Fermi level.", "The resistivity times λ is 10.3 × 10⁻¹⁶ Ω m² in the ab plane and 19.4 along c, with a harmonic mean of 12.2."]}, "run_times": {"this_property": ["r²SCAN single point with band energies (10 atoms, 196 k-points, bands at 45 k-points): 21 s on 4 vCPUs (AMD EPYC).", "r²SCAN single point with band energies, 6 runs (10 atoms, 196 k-points): from 13 s (bands at 105 k-points) to 19 s (bands at 320 k-points) on 16 vCPUs (AMD EPYC), summing to 1.7 min.", "BoltzTraP2, band interpolation and Boltzmann transport, 4 runs (10 atoms, 8 bands): from 7 s (45 irreducible k-points) to 11 s (594 irreducible k-points) on 4 vCPUs (AMD EPYC), summing to 32 s.", "Together these used 30 vCPU-minutes."]}}